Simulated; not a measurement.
{"formula": "WSe6ICl6", "space_group": "P-1", "property": "Bader charges", "method": {"name": "r²SCAN+U+rVV10 (U = 3 eV on W), with Bader's analysis of the density", "program": "our DFT code", "known_error": "In our tests on over 100 crystals, our DFT code's and VASP's mean charges of an element differed by 0.01 e in the median, and by about 0.3 e at most, in perchlorates, where our DFT code's match a calculation with all the electrons."}, "notes": ["Sites are numbered by element in the order of the structure's list, and are given only where an element's atoms differ by 0.05 e or more.", "A Bader charge is not an oxidation state: in a salt it's usually smaller, and in an alloy it also counts how the atoms share the space.", "Our own script averages the atoms' charges, and gives any maximum of the density on a bond between two like atoms of a non-metal or metalloid to those atoms.", "The values leave out spin–orbit coupling.", "The remaining notes are on the crystal's structure and ground state.", "The magnetic orders were compared without spin–orbit coupling, which is strong on W, and can change which is lowest.", "r²SCAN+U+rVV10 can choose the wrong magnetic order, or give one to a crystal that really has none.", "A U can give moments to a compound with one d electron that really has none, as it does the metal SrVO₃, and VO₂, whose ions really pair."], "caution": "The crystal's structure or ground state is in some doubt; see the notes after the results.", "structure": {"cell": {"a": 6.666, "b": 7.407, "c": 8.014, "alpha": 92.51, "beta": 98.06, "gamma": 95.83}, "sites": [["W", "1a", 0, 0, 0], ["Se", "2i", 0.3533, 0.7215, 0.6235], ["Se", "2i", 0.4366, 0.4822, 0.2274], ["Se", "2i", 0.4762, 0.2449, 0.62], ["I", "1g", 0, 0.5, 0.5], ["Cl", "2i", 0.0841, 0.0131, 0.2939], ["Cl", "2i", 0.1244, 0.7181, 0.983], ["Cl", "2i", 0.3237, 0.1439, 0.9735]], "relaxed_in": "r²SCAN+U+rVV10 (U = 3 eV on W)", "starting_structure": "a calculated one from the Materials Project"}, "values": {"mean_charges_e": {"W": 2.37, "Se": 0.12, "I": 0.15, "Cl": -0.54}, "charges_of_unlike_sites_e": {"Se1": 0.1, "Se2": 0.15, "Se3": 0.09}, "mean_basin_volumes_Å3": {"W": 11.6, "Se": 27.2, "I": 41.6, "Cl": 28.7}}, "ground_state": {"method": "r²SCAN+U+rVV10", "program": "our DFT code", "energy_above_hull_meV_per_atom": 0, "magnetic_order": "ferromagnetic", "kind_of_order_is_decided_in_this_method": false}, "notes_on_the_results": {"notes": ["The remaining notes are on the crystal's structure and ground state.", "The magnetic order is undecided, since the lowest states are too close to rank with confidence.", "The gap depends on the order: in r²SCAN+U+rVV10 and on the same k-points, another state, with opposed spins and no net moment, has a gap that is 0.17 eV wider.", "The gap in r²SCAN+U+rVV10 may be too narrow, but a U on Mo or W can also open a gap in a crystal that is really a metal."]}, "run_times": {"this_property": ["Our DFT code, r²SCAN+U+rVV10 single point with Bader charges (14 atoms, 120 k-points, spin-polarised): 73 s on 16 vCPUs (AMD EPYC)."]}}